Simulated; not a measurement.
{"formula": "KCN", "space_group": "Pmmn", "property": "relaxed structure and ground state", "method": {"name": "r²SCAN+D4", "program": "dft", "in_general": "The crystal is relaxed with density functional theory in a plane-wave PAW code, using r²SCAN+D4, with spin. That is r²SCAN, a meta-GGA functional, with the D4 correction for dispersion forces. DFT starts from a learned potential's guess (PET-MAD or PET-OMat) where that lies near the starting structure, and from the starting structure too where the guess goes far. A few collinear magnetic orders are tried wherever a moment survives, and the relaxation keeps the starting symmetry unless such an order lowers it. All this is at 0 K, for perfectly ordered crystals, without zero-point energy, spin–orbit coupling or a Hubbard U. D4 adds an attraction between pairs of atoms, whose strength goes by their elements, their numbers of neighbours and their estimated charges, and a term for triples. For many elements the pairs' strength can change abruptly with the number of neighbours, which put steps of up to 40 meV per atom in the energies of their measured crystals as we scaled the cells. Such steps turned up with Be, Na, Mg, K, Ca, Cr, Mn, Fe, Co, Ni, Rb, Sr, Tc, Ru, Pd, In, Sn, Cs, Ba, Eu, Re, Os, Tl and Pb, though seldom with some of them. Smaller ones, of up to about 7 meV per atom, also turned up with some of the other elements, most often Mo and W.", "caveats": ["At room temperature it is cubic, with its CN ions oriented at random. This is the ordered orthorhombic form that it takes when cold."]}, "notes": ["The dispersion term of r²SCAN+D4 can change abruptly with an atom's number of neighbours. As we scaled measured crystals' cells, this put steps of up to 12 meV per atom in the energies of some with K. We didn't check this crystal or its elements' references for such a step. One could make its cell and energy wrong."], "structure": {"origin_choice": 2, "cell": {"a": 4.181, "b": 6.074, "c": 5.31}, "sites": [["K", "2a", 0.25, 0.25, 0.2213], ["C", "2b", 0.25, 0.75, 0.3628], ["N", "2b", 0.25, 0.75, 0.1426]], "relaxed_in": "r²SCAN+D4", "starting_structure": "a calculated one from the Materials Cloud three-dimensional crystals database, as copied in the data set Massive Atomic Diversity", "before_relaxation": {"space_group": "Pmmn", "origin_choice": 2, "cell": {"a": 4.145, "b": 6.061, "c": 5.267}, "sites": [["K", "2a", 0.25, 0.25, 0.2275], ["C", "2b", 0.25, 0.75, 0.3602], ["N", "2b", 0.25, 0.75, 0.1366]]}}, "values": {"volume_Å3_per_atom": 22.48, "density_g_per_cm3": 1.6, "formation_energy_eV_per_atom": -0.377, "band_gap_eV": 5.66, "least_direct_gap_eV": 5.91, "magnetic_order": "none"}, "notes_on_the_results": {"notes": ["Relaxed KCN: space group Pmmn, 6 atoms in the primitive cell, 22.48 Å³ per atom, 1.60 g/cm³", "Neighbours: K has 4 N (2 at 2.85 and 2 at 3.07 Å) and 4 C (2 at 3.04 and 2 at 3.13 Å) [2 more C at 3.74 Å]. C has 1 N at 1.17 Å and 4 K (2 at 3.04 and 2 at 3.13 Å). N has 1 C at 1.17 Å and 4 K (2 at 2.85 and 2 at 3.07 Å).", "Formation energy: −0.377 eV per atom, from bcc K (space group Im-3m), graphite (space group P6_3/mmc) and N₂ molecules.", "Magnetism: no moments survive from a start with parallel spins.", "Band gap (r²SCAN+D4): 5.66 eV, indirect, from the zone-boundary point k = (0, 0, 0.5) to Γ. The least direct gap is 5.91 eV, at a point near k = (0, 0, 0.25). Here k is in the reciprocal axes of the conventional cell."]}, "run_times": {"this_calculation": ["r²SCAN+D4 single point, 2 runs (6 atoms): 7 s (72 k-points, spin-polarised) and 7 s (280 k-points) on 4 vCPUs.", "r²SCAN+D4 relaxation (6 atoms, 72 k-points, 6 steps): 12 s on 4 vCPUs (AMD EPYC).", "r²SCAN+D4 single point with band energies, 2 runs (6 atoms, 72 k-points): 4 s (bands at 25 k-points) and 8 s (bands at 111 k-points) on 4 vCPUs.", "Together these used 2.5 vCPU-minutes."]}}